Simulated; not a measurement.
{"title": "On GaN(0001), with three F for every four top Ga atoms, one Ga atom takes 1 Me₂amd in exchange for the surface's halide", "sort": "ligand exchange", "process": "A model of a step in thermal atomic layer etching. Materials and reagents are varied systematically, so this pair needn't be a known or workable etch.", "surface": "GaN(0001), with three F for every four top Ga atoms. The reacting atom is one of the top Ga atoms, chosen for its bonds to F. It starts with 3 N and 3 F as neighbours, of which no F is terminal.", "notation": "Each energy is that of its equation's right side less the left, so it's negative where energy is released. What isn't in square brackets is a gas. Me₂amd is N,N'-dimethylacetamidinate.", "series": [{"series": "On fluorides and fluorinated surfaces, a metal atom takes 1 Me₂amd in exchange for the surface's halide", "what_changes": "the surface", "here": "GaN(0001), with three F for every four top Ga atoms"}, {"series": "On GaN(0001), with three F for every four top Ga atoms, one Ga atom takes 1 of an anionic ligand in exchange for the surface's halide", "what_changes": "the ligand", "here": "Me₂amd"}, {"series": "On GaN(0001), with three F for every four top Ga atoms, one Ga atom takes one Me₂amd after another", "what_changes": "their number", "here": 1}], "method": {"slab": "The slab was cut from the bulk crystal, with 4 bilayers, and H on three in four of the back's N atoms, which fills its bands. The lowest 2 bilayers and those H are held. A search with a learned potential then led to a lower form of its top, which DFT confirmed and relaxed. For this record DFT relaxed all but the 76 held atoms of the slab's 152 (Ga₆₄N₆₄H₁₂F₁₂), in a periodic cell of 12.71 by 12.71 Å at 120° (1.40 nm²) that is 30 Å high.", "dft": "Plane-wave PAW DFT in our DFT code, with a cutoff of 570 eV (around which the plane waves fade out), the Γ point alone, Gaussian smearing of 0.02 eV and a dipole correction. Each gas is one molecule in a box, at the same cutoff. Structures were converged on r²SCAN+rVV10's own forces, to 0.03 eV/Å unless a doubt says otherwise, by our optimiser, in which a learned potential only chooses the next point. Each energy is then a single point with a search for lower electronic states, magnetic ones included. The values in HSE06-D3(BJ), rev-vdW-DF2, RPBE and ωB97M-V are such single points on r²SCAN+rVV10's structures, and not those methods' own minima or saddles. RPBE has no dispersion term, so can put a state that dispersion binds, as it does a large adsorbed molecule, far too high.", "search": "Each changed surface was searched with the potential PET-MAD-S 1.6, learned from r²SCAN without spin, with D3(BJ) added, in 192 relaxations from random starts, short hot dynamics, ligands placed anew and hops of anions. Only forms in which every ligand is whole and bonded to the reacting atom, and no other metal atom has moved by over 1.6 Å, were counted. Molecules' shapes and spins were searched with the learned potential OrbMol-v2. DFT relaxed the lowest one or few of each, and its own lowest is given. A lower form may exist."}, "known_errors": ["This sort missed our check against the temperatures at which chlorosilanes and TiCl₄ begin to etch fluoride powders, which tests only an order. Over 17 cases, the energy of an atom's whole removal from one flat face in r²SCAN+rVV10 put 28 of 38 like pairs (74%) in the measured order, where the mark was 75% and chance gives 50%. Those cases rest on seven slabs, and no other ligand or sort of surface was tested.", "A search with twice the effort and another seed led DFT to a form of one of the changed surfaces over 0.1 eV lower in 11 of 46 repeated cases (by up to 1.33 eV). Those repeats were made without any deeper search. On halides, slabs with 1.5 to 2.1 times the atoms changed 12 cases' energies by 0.076 eV on average (2.1% of their mean size), and by at most 0.22. VASP, on the same structures and where it found the same total moments, changed 26 cases' energies by 0.035 eV on average (1.3% of their mean size), and by at most 0.18. A finer k-mesh changed 24 cases' energies by 0.007 eV on average (0.2% of their mean size), and by at most 0.08.", "With two or more ligands on the atom, one search alone can miss a far lower form. ", "Molecules and crystals passed our check of the changes between like cases, against measured or tabulated enthalpies, which include the vibrations that these energies lack. r²SCAN+rVV10's mean errors, with their shares of the enthalpies' mean size, were 0.17 eV (5%) for 19 sublimations of halides, 0.10 eV (9%) for 13 gaseous dimers and adducts, 0.31 eV (33%) for 9 gas reactions that each exchange two to four F for Cl (half of it from InF₃ alone) and 0.33 eV (35%) for 4 reactions that form gaseous acetylacetonates. In the first two groups its values mostly lie above the enthalpies. On r²SCAN+rVV10's structures the four shares were 4, 8, 50 and 52% in HSE06-D3(BJ); 11, 10, 39 and 46% in rev-vdW-DF2; 43, 42, 41 and 53% in RPBE; 4, 5, 35 and 24% in ωB97M-V.", "Energies are electronic ones, extrapolated to no smearing, with no zero-point, thermal or entropy terms and no spin–orbit coupling. They hold for this slab and coverage, and the slab's size wasn't varied for this case.", "These are differences between minima. No barrier was calculated, nor any decomposition of the ligands, and each gas is the one written molecule, though some would condense or form larger ones."], "doubts": ["The slab is undoped, so the field of the crystal's spontaneous polarisation isn't screened by carriers."], "values": [{"quantity": "energy to take up the last ligand from its acid", "definition": "[the starting surface] + H(Me₂amd) → [the surface with 1 Me₂amd on its Ga atom and 1 F fewer] + HF", "eV": {"r²SCAN+rVV10": -1.99, "HSE06-D3(BJ)": -2.28, "rev-vdW-DF2": -1.79, "RPBE": -0.82, "ωB97M-V": -2.09}, "agreement": "The 4 methods with dispersion agree on the sign, and span 0.49 eV, or 25% of r²SCAN+rVV10's value. RPBE, without dispersion, has the same sign as r²SCAN+rVV10."}], "notes": ["With 1 Me₂amd, 5 of the surface's own F have gone to new sites, and that state's energy includes this, on which the methods can differ much."], "states": {"about": "All of these are r²SCAN+rVV10's, unless a key names another method. An atom's number is its place in the cell, and a bonded neighbour is any atom within about 1.3 times the sum of the covalent radii. A slab's gap and edges are those of the whole thin slab at its k-points, surface states and underside included, so they aren't the material's own. The dipole is the whole cell's, and is positive where its positive end is on top. Numbers differ from state to state. Positions are those of the reacting atom, its ligands and their bonded neighbours, or of the atoms around a vacancy, with the vacuum along +z.", "each": [{"state": "the starting surface", "formula": "Ga₆₄N₆₄H₁₂F₁₂", "bonded_neighbours_Å": {"Ga127": "N107 1.98, N111 1.98, N100 1.99, F144 2.08, F147 2.12, F151 2.23"}, "bonds_that_tie_it_to_the_surface_Å": {"Ga127": [1.98, 1.98, 1.99, 2.08, 2.12, 2.23]}, "bader_charges_e": {"Ga127": 1.9}, "gap_eV": {"r²SCAN+rVV10": 2.46, "HSE06-D3(BJ)": 3.31}, "band_edges_from_the_vacuum_eV": {"r²SCAN+rVV10": {"highest_filled": -8.17, "lowest_empty": -5.71}, "HSE06-D3(BJ)": {"highest_filled": -8.77, "lowest_empty": -5.46}}, "dipole_e_Å": -3.0, "positions_Å": "N100 4.76 9.99 14.63; N107 3.06 7.34 14.71; N111 1.66 10.11 14.63; Ga127 3.17 9.15 15.49; F144 3.44 10.85 16.66; F147 4.53 8.06 16.69; F151 1.40 8.51 16.68"}, {"state": "the surface with 1 Me₂amd on its Ga atom and 1 F fewer", "formula": "Ga₆₄C₄H₂₁N₆₆F₁₁", "other_starts_relaxed_by_dft_lie_higher_by_eV": [0.0, 0.03, 0.04], "bonded_neighbours_Å": {"Ga127": "N152 1.92, N107 1.94, N100 1.94, N111 1.96"}, "bonds_that_tie_it_to_the_surface_Å": {"Ga127": [1.94, 1.94, 1.96]}, "ligands'_bonds_to_metal_atoms_Å": ["Me₂amd: N152–Ga127 1.92, N156–Ga116 1.91"], "rise_from_its_starting_place_Å": -0.07, "bader_charges_e": {"Ga127": 1.71, "N152": -1.33, "N156": -1.32, "sum over the ligands": -0.37}, "gap_eV": {"r²SCAN+rVV10": 1.78, "HSE06-D3(BJ)": 2.59}, "band_edges_from_the_vacuum_eV": {"r²SCAN+rVV10": {"highest_filled": -6.73, "lowest_empty": -4.95}, "HSE06-D3(BJ)": {"highest_filled": -7.34, "lowest_empty": -4.75}}, "dipole_e_Å": -2.46, "positions_Å": "N100 4.77 10.15 14.68; N107 3.23 7.36 14.72; N111 1.60 10.02 14.82; Ga116 6.30 9.20 15.42; Ga127 3.27 9.17 15.42; N152 3.62 9.20 17.30; C153 2.40 9.15 18.13; C154 4.79 9.34 17.92; C155 4.80 9.57 19.40; N156 5.97 9.26 17.30; C157 7.19 9.38 18.11; H158 2.49 8.39 18.90; H159 2.15 10.12 18.54; H160 1.56 8.84 17.50; H161 5.60 10.25 19.68; H162 3.86 10.00 19.74; H163 4.96 8.63 19.92; H164 7.18 8.71 18.97; H165 7.37 10.41 18.43; H166 8.05 9.05 17.51"}, {"state": "H(Me₂amd)", "formula": "C₄H₁₀N₂", "other_starts_relaxed_by_dft_lie_higher_by_eV": [0.05], "bonded_neighbours_Å": {"H1": "N2 1.00"}, "bader_charges_e": {"H1": 0.39, "N6": -1.24}}, {"state": "HF", "formula": "HF", "bonded_neighbours_Å": {"H1": "F2 0.92"}, "bader_charges_e": {"H1": 0.72, "F2": -0.72}}]}, "run_times": ["r²SCAN+rVV10 relaxation in our DFT code, with the learned potential PET-MAD choosing the steps, 5 runs (152 to 166 atoms): 86 to 380 s each on 16 vCPUs (Intel Xeon).", "r²SCAN+rVV10 single point in our DFT code, with a search for lower electronic states, 5 runs (152 to 166 atoms): 97 to 342 s each on 16 vCPUs (AMD EPYC, AMD EPYC 9755, Intel Xeon, Intel Xeon 6975P-C).", "search for low forms with the learned potential PET-MAD and D3(BJ), 2 runs (152 to 166 atoms): 2,043 to 3,338 s each on 16 vCPUs (AMD EPYC, Intel Xeon).", "rev-vdW-DF2 single point in our DFT code, with a search for lower electronic states, 2 runs (152 to 166 atoms): 156 to 170 s each on 16 vCPUs (AMD EPYC 9755, Intel Xeon).", "RPBE single point in our DFT code, with a search for lower electronic states, 2 runs (152 to 166 atoms): 86 to 164 s each on 16 vCPUs (Intel Xeon, Intel Xeon 6975P-C).", "HSE06-D3(BJ) single point in our DFT code, with a search for lower electronic states (152 atoms): 371 s on 16 vCPUs (AMD EPYC).", "ωB97M-V single point in our DFT code, with a search for lower electronic states (152 atoms): 1,435 s on 16 vCPUs (Intel Xeon).", "HSE06-D3(BJ) single point in our DFT code, with a search for lower electronic states (166 atoms): 28 s on one H100.", "ωB97M-V single point in our DFT code, with a search for lower electronic states (166 atoms): 66 s on one H100.", "search for a molecule's low forms with the learned potential OrbMol-v2, 2 runs (2 to 16 atoms): 16 to 80 s each on 8 vCPUs (AMD EPYC).", "r²SCAN+rVV10 relaxation of a molecule in our DFT code, with the learned potential OrbMol-v2 choosing the steps, 3 runs (2 to 16 atoms): 12 to 30 s each on 16 vCPUs (AMD EPYC).", "r²SCAN+rVV10 single point of a molecule in our DFT code, with a search for lower electronic states, 3 runs (2 to 16 atoms): 32 to 47 s each on 8 vCPUs (AMD EPYC).", "rev-vdW-DF2 single point of a molecule in our DFT code, with a search for lower electronic states, 2 runs (2 to 16 atoms): 18 to 47 s each on 8 vCPUs (AMD EPYC).", "RPBE single point of a molecule in our DFT code, with a search for lower electronic states, 2 runs (2 to 16 atoms): 9 to 29 s each on 8 vCPUs (AMD EPYC).", "HSE06-D3(BJ) single point of a molecule in our DFT code, with a search for lower electronic states (16 atoms): 27 s on 16 vCPUs (AMD EPYC).", "ωB97M-V single point of a molecule in our DFT code, with a search for lower electronic states (16 atoms): 129 s on 16 vCPUs (AMD EPYC).", "HSE06-D3(BJ) single point of a molecule in our DFT code, with a search for lower electronic states (2 atoms): 19 s on 8 vCPUs (AMD EPYC).", "ωB97M-V single point of a molecule in our DFT code, with a search for lower electronic states (2 atoms): 66 s on 8 vCPUs (AMD EPYC)."]}